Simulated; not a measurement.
{"series": "dissociative adsorption, as the site changes (reaction: CBr₄(g) → CBr₃* + Br*; crystal: InAs; face: (001)-β2(2×4); cover of the other sites: none)", "what_changes": "the site", "about": "These values are gathered from the members' own records, and the series may have further members that aren't given here. A pair of members is compared in the methods that have both. The methods disagree on it if two put it in opposite orders, each by more than any stated margin, and it's otherwise too close to tell if one is within that margin. Signs are counted likewise. A percentage is null where the mean size is within the margin. Agreement between methods doesn't show that they're right.", "quantities": [{"quantity": "the adsorption energy, in eV", "methods_and_checks": ["Plane-wave PAW DFT on slabs in the DFT code, with no zero-point terms. A learned potential proposed the structures, r²SCAN+rVV10 converged them, and any other method is a single point on those. This sort of step missed our check against measurements. Against 3 measured activation energies of hydrides' and HCl's sticking on Si(001) and Ge(001), with zero-point terms added and the lowest of our mechanisms for each, r²SCAN+rVV10 was off by 0.33 eV on average (98% of their mean size), and too low in each. On the same structures the error was 0.26 eV (77%) in HSE06-D3(BJ), 0.21 eV (62%) in rev-vdW-DF2, 0.19 eV (57%) in RPBE. An apparent activation energy of sticking is only a rough measure of the saddle's energy from the gas. RPBE has no dispersion term, so can put a state that dispersion binds, as it does a large adsorbed molecule, far too high. The methods' agreement is therefore also counted without it."], "members": [{"member": "at a threefold atom at the trench's edge and the dimer atom that it bears (bare In and bare As)", "r²SCAN+rVV10": -0.83, "HSE06-D3(BJ)": -1.02, "rev-vdW-DF2": -0.73, "RPBE": 0.11}, {"member": "at the two atoms of one dimer (bare As and bare As)", "note": "Its own record lists a doubt.", "r²SCAN+rVV10": -0.88, "HSE06-D3(BJ)": -1.0, "rev-vdW-DF2": -0.74, "RPBE": 0.09}], "agreement": {"margin": 0.03, "all methods but RPBE": {"on_each_member's_sign": {"agree": 2, "disagree": 0}, "on_each_pair's_order": {"agree": 0, "disagree": 0, "too_close_to_tell": 1}}, "all methods": {"on_each_member's_sign": {"agree": 0, "disagree": 2}, "on_each_pair's_order": {"agree": 0, "disagree": 0, "too_close_to_tell": 1}}, "HSE06-D3(BJ) against r²SCAN+rVV10": {"on_each_member's_sign": {"agree": 2, "disagree": 0}, "on_each_pair's_order": {"agree": 0, "disagree": 0, "too_close_to_tell": 1}, "mean_difference": -0.155, "mean_absolute_difference_as_percent_of_the_mean_size": 18.1, "mean_absolute_difference_in_changes_between_members_as_percent_of_their_mean_size": 140.0}, "rev-vdW-DF2 against r²SCAN+rVV10": {"on_each_member's_sign": {"agree": 2, "disagree": 0}, "on_each_pair's_order": {"agree": 0, "disagree": 0, "too_close_to_tell": 1}, "mean_difference": 0.12, "mean_absolute_difference_as_percent_of_the_mean_size": 14.0, "mean_absolute_difference_in_changes_between_members_as_percent_of_their_mean_size": 80.0}, "RPBE against r²SCAN+rVV10": {"on_each_member's_sign": {"agree": 0, "disagree": 2}, "on_each_pair's_order": {"agree": 0, "disagree": 0, "too_close_to_tell": 1}, "mean_difference": 0.955, "mean_absolute_difference_as_percent_of_the_mean_size": 111.7, "mean_absolute_difference_in_changes_between_members_as_percent_of_their_mean_size": 60.0}}}]}